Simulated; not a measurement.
{"formula": "LaMgZn2Ge2", "space_group": "P-3m1", "property": "relaxed structure and formation energy", "method": {"name": "r²SCAN", "program": "dft", "known_error": "On alloys and other crystals with few anions or none in our tests, it missed measured formation enthalpies by 0.05 eV per atom and volumes by 1.5% on average. Its competing phases and elements may have used any of our builds. Put on one zero, their energies agreed within 0.13 meV per atom in nine of ten, but about one magnetic run in fifty ended in another state."}, "notes": ["A learned potential took the relaxation's first steps, and DFT finished it. No distortion of lower symmetry was looked for, except any that an order of spins or orbitals brings, so the crystal may be unstable against one.", "The hull is built from a list of measured and predicted phases of these elements, in the same method. Most of those were relaxed by a learned potential and then loosely by DFT, which in a few left the potential's cell as it was.", "The states at the Fermi level are averaged over about 0.1 eV.", "Our list of phases has no other structure of this formula, so none was compared."], "structure": {"cell": {"a": 4.407, "c": 7.089}, "sites": [["La", "1a", 0, 0, 0], ["Mg", "1b", 0, 0, 0.5], ["Zn", "2d", "1/3", "2/3", 0.3216], ["Ge", "2d", "1/3", "2/3", 0.7242]], "relaxed_in": "r²SCAN", "before_relaxation": {"source": "a calculated one from the Alexandria database", "space_group": "P-3m1", "cell": {"a": 4.438, "c": 7.112}, "sites": [["La", "1a", 0, 0, 0], ["Mg", "1b", 0, 0, 0.5], ["Zn", "2d", "1/3", "2/3", 0.3162], ["Ge", "2d", "1/3", "2/3", 0.7301]]}}, "values": {"formation_energy_eV_per_atom": -0.471, "energy_above_hull_meV_per_atom": 60, "cohesive_energy_eV_per_atom": 3.2, "band_gap_eV": 0.0, "states_at_fermi_level_per_eV_per_atom": 0.29, "unenhanced_sommerfeld_coefficient_mJ_per_K2_per_mol_of_atoms": 0.69, "density_g_per_cm3": 6.12, "volume_Å3_per_atom": 19.87, "magnetic_order": "none", "dimensions_of_bonding": 3, "is_polar": false, "nearest_neighbours_Å": {"Zn–Ge": 2.56, "Mg–Zn": 2.84, "La–Ge": 3.21}, "neighbours": {"La": "6 Ge at 3.21 Å, 6 Zn at 3.42 Å and 2 Mg at 3.54 Å", "Mg": "6 Zn at 2.84 Å, 6 Ge at 3.00 Å and 2 La at 3.54 Å", "Zn": "4 Ge (3 at 2.56 and 1 at 2.85 Å), 3 Mg at 2.84 Å and 3 La at 3.42 Å", "Ge": "4 Zn (3 at 2.56 and 1 at 2.85 Å), 3 Mg at 3.00 Å and 3 La at 3.21 Å"}, "shortest_distances_of_other_pairs_Å": {"Zn–Zn": 3.59}, "lowest_mixture_of_other_formulas": [{"formula": "La2Zn6Ge3", "space_group": "P-62m", "share_of_atoms": 0.361, "formation_energy_eV_per_atom": -0.513, "structure_is_from": "the Materials Project"}, {"formula": "La3Zn4Ge4", "space_group": "Immm", "share_of_atoms": 0.333, "formation_energy_eV_per_atom": -0.694, "structure_is_from": "OQMD"}, {"formula": "Mg2Ge", "space_group": "Fm-3m", "share_of_atoms": 0.25, "formation_energy_eV_per_atom": -0.351, "structure_is_from": "the Materials Project"}, {"formula": "La2Zn3Ge6", "space_group": "Cmcm", "share_of_atoms": 0.056, "formation_energy_eV_per_atom": -0.484, "structure_is_from": "the Materials Project"}], "energy_above_that_mixture_meV_per_atom": 60}, "notes_on_the_results": {"notes": ["The formation energy is relative to double hcp La, hcp Mg, hcp Zn and diamond Ge.", "No lower state came from starting with parallel or opposed spins."]}, "run_times": {"relaxation_and_ground_state": ["The learned potential PET-MAD, first guess at the structure, which DFT may not use (6 atoms): 13 s on 4 vCPUs (AMD EPYC).", "r²SCAN single point, 9 runs: from 5 s (6 atoms, 81 k-points, spin-polarised) to 12 s (6 atoms, 320 k-points, spin-polarised, light settings) on 4 vCPUs (AMD EPYC), summing to 68 s.", "r²SCAN single point, 2 runs (12 atoms, spin-polarised, light settings): 9 s (160 k-points) and 11 s (256 k-points) on 16 vCPUs (AMD EPYC).", "r²SCAN relaxation (6 atoms, 375 k-points, 6 steps): 9 s on 4 vCPUs (AMD EPYC).", "r²SCAN relaxation (6 atoms, 847 k-points, 5 steps): 13 s on 16 vCPUs (AMD EPYC).", "r²SCAN single point with band energies (6 atoms, 450 k-points, bands at 254 k-points): 22 s on 4 vCPUs (AMD EPYC).", "Together these used 16 vCPU-minutes."]}}